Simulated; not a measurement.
{"formula": "CrMnAl", "space_group": "I4mm", "property": "surface energy and work function", "of": {"face": "(1 1 0)", "termination": "CrMnAl, with CrMnAl at 2.20 Å beneath it as cut"}, "method": {"name": "r²SCAN on a slab", "program": "dft", "known_error": "In our r²SCAN tests on four faces of Fe and Ni, work functions were 0.25 to 1.0 eV too low, and Fe's mean surface energy matched measurement; other magnets' are untested."}, "notes": ["The slab was started in the crystal's magnetic order, and no other was tried at the face.", "The surface stress is rough: in our test on one face of a metal, it went from 0.8 to 1.9 N/m with the mesh and the thickness.", "The moments are sizes, for each element's outermost atoms, however deep those lie. Each is within a sphere whose radius is about 0.4 of its atom's shortest bond, so a change in that bond at the face changes the value by that alone.", "The cut breaks 10.4 Al–Al (3.11 Å), 10.4 Cr–Al (2.68 Å), 10.4 Cr–Mn (2.58 Å) and 10.4 Mn–Al (2.65 Å) bonds per nm², for the two new faces together.", "The slab is bare and stoichiometric. A learned potential (PET-OMat) chose its cut and starting positions, from which r²SCAN relaxed it. A reconstruction may have been missed, and no other thickness was tried.", "The remaining notes are on the crystal's structure and ground state.", "r²SCAN puts the magnetic metals Cr, Fe and Co too low in energy beside many of their compounds, so one that has been made can seem unstable, most of all where that element is among its competing phases.", "r²SCAN can give a metal moments that are too large, or that the real one lacks, and can choose the wrong order.", "r²SCAN's large moments on Cr or Mn made several metals' volumes over 5% too large in our tests."], "structure": {"cell": {"a": 3.107, "c": 8.731}, "sites": [["Cr", "2a", 0, 0, 0], ["Mn", "2a", 0, 0, 0.3448], ["Al", "2a", 0, 0, 0.6751]], "relaxed_in": "r²SCAN", "starting_structure": "a calculated one from the Alexandria database", "slab": {"atoms": 36, "thickness_A": 13.2, "surface_cell": {"a": 4.39, "b": 8.73, "gamma": 90.0}}}, "values": {"surface_energy_J_per_m2": 1.52, "work_function_eV": 4.56, "tensile_surface_stress_averaged_over_directions_N_per_m": 0.8, "outer_atoms_move_out_from_slab_middle_A": {"Al": 0.13, "Mn": -0.02, "Cr": -0.04}, "moment_within_spheres_of_topmost_atoms_μB": {"Mn": 3.63, "Cr": 3.21}, "their_moment_within_spheres_in_the_crystal_μB": {"Mn": 3.38, "Cr": 2.88}}, "ground_state": {"method": "r²SCAN", "program": "dft", "energy_above_hull_meV_per_atom": 63, "magnetic_order": "antiferromagnetic"}, "run_times": {"this_property": ["The learned potential PET-OMat, first guess at the structure, which DFT may not use (6 atoms): 11 s on 4 vCPUs (AMD EPYC).", "The learned potential PET-OMat, screening and relaxations of candidate slabs, 3 runs (at most 96 atoms): from 23 s (1 face) to 1.7 min (12 faces) on 16 vCPUs (AMD EPYC), summing to 2.6 min.", "r²SCAN relaxation in a fixed cell, 4 runs (spin-polarised, cell with vacuum): from 12 s (12 atoms, 144 k-points, 4 steps) to 44 s (36 atoms, 45 k-points, 4 steps) on 16 vCPUs, summing to 2.0 min.", "r²SCAN single point, 7 runs (spin-polarised): from 14 s (6 atoms, 2,730 k-points) to 2.3 min (36 atoms, 91 k-points, cell with vacuum) on 16 vCPUs, summing to 7.4 min.", "Together these used 3.2 vCPU-hours.", "These runs were for 4 cuts of its faces together."]}}